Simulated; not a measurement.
{"formula": "YMgRh2", "space_group": "Fm-3m", "property": "plasma frequency and Fermi velocity", "method": {"name": "r²SCAN", "program": "The DFT code and BoltzTraP2 26.3.1", "known_error": "In our tests on 28 metals, its plasma frequencies missed the measured ones by 13% in the median and were mostly too high, most of all in the magnets Fe and FeSn, at 1.7 and 2.6 times the measured."}, "notes": ["BoltzTraP2 interpolated the bands from 256 irreducible k-points. The sums over the Fermi surface are at 300 K, without spin–orbit coupling. The plasma frequency is Drude's, unscreened. All electrons are taken to have one mean free path λ, which isn't calculated. Correlations that make electrons heavier are left out."], "structure": {"cell": {"a": 6.529}, "sites": [["Y", "4a", 0, 0, 0], ["Mg", "4b", 0.5, 0.5, 0.5], ["Rh", "8c", 0.25, 0.25, 0.25]], "relaxed_in": "r²SCAN", "starting_structure": "a calculated one from the Alexandria database"}, "values": {"plasma_frequency_eV": 5.34, "rms_fermi_velocity_1e5_m_per_s": 6.52, "resistivity_times_mean_free_path_1e-16_ohm_m2": 12.0}, "ground_state": {"method": "r²SCAN", "program": "dft", "energy_above_hull_meV_per_atom": 0, "magnetic_order": "none"}, "notes_on_the_results": {"notes": ["On their own k-mesh, these sums have 0.45 states per eV and atom at the Fermi level."]}, "run_times": {"this_property": ["r²SCAN single point with band energies, 5 runs (4 atoms, 9×9×9 k-mesh): from 6 s (bands at 45 k-points) to 9 s (bands at 320 k-points) on 4 vCPUs (AMD EPYC), summing to 37 s.", "BoltzTraP2, band interpolation and Boltzmann transport, 3 runs (4 atoms, 3 bands): from 7 s (256 irreducible k-points) to 9 s (45 irreducible k-points) on 4 vCPUs (AMD EPYC), summing to 24 s.", "Together these used 4.1 vCPU-minutes."]}}